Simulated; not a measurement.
{"formula": "La2YZrAs4", "space_group": "P2/m", "property": "electric field gradients and quadrupole couplings", "method": {"name": "r²SCAN+rVV10", "program": "dft", "known_error": "In our tests on 74 crystals, 83 quadrupole couplings of various elements lay typically 10% from the measured ones, and within 25% four times in five, though small ones can be far off."}, "notes": ["The gradients are for atoms at rest. Vzz is the tensor's principal value of largest size. A coupling is the size of eQVzz/h, for the isotope's tabulated quadrupole moment Q (Stone, IAEA, INDC(NDS)-0833, 2021). A site's number counts its element's sites in the structure's order."], "caution": "Some of these results are doubtful; see the notes after them.", "values": {"sites": {"La1": {"Vzz_1e21_V_per_m2": -0.74, "asymmetry": 0.34, "isotope": "139La", "quadrupole_coupling_size_MHz": 3.67, "highest_NQR_line_MHz": 0.778}, "La2": {"Vzz_1e21_V_per_m2": 0.77, "asymmetry": 0.97, "isotope": "139La", "quadrupole_coupling_size_MHz": 3.82, "highest_NQR_line_MHz": 0.735}, "Y": {"Vzz_1e21_V_per_m2": 0.87, "asymmetry": 0.75}, "Zr": {"Vzz_1e21_V_per_m2": 1.26, "asymmetry": 0.92, "isotope": "91Zr", "quadrupole_coupling_size_MHz": 5.38, "highest_NQR_line_MHz": 1.44}, "As1": {"Vzz_1e21_V_per_m2": 2.41, "asymmetry": 0.01, "Vzz_axis": "along its bonds to La and Zr", "isotope": "75As", "quadrupole_coupling_size_MHz": 18.1, "highest_NQR_line_MHz": 9.05}, "As2": {"Vzz_1e21_V_per_m2": -2.55, "asymmetry": 0.24, "Vzz_axis": "along its bonds to La and Y", "isotope": "75As", "quadrupole_coupling_size_MHz": 19.2, "highest_NQR_line_MHz": 9.68}}}, "structure": {"cell": {"a": 7.182, "b": 4.137, "c": 7.228, "beta": 109.16}, "sites": [["La", "1a", 0, 0, 0], ["La", "1e", 0.5, 0.5, 0], ["Y", "1f", 0, 0.5, 0.5], ["Zr", "1g", 0.5, 0, 0.5], ["As", "2m", 0.2517, 0, 0.7294], ["As", "2n", 0.266, 0.5, 0.2751]], "relaxed_in": "r²SCAN+rVV10", "starting_structure": "a calculated one from the Alexandria database"}, "ground_state": {"method": "r²SCAN+rVV10", "program": "dft", "energy_above_hull_meV_per_atom": 23, "magnetic_order": "none"}, "notes_on_the_results": {"notes": ["By Löwdin's projections, As1's p orbital along the axis of Vzz holds 1.31 electrons, and the two across it 1.33 each on average; As2's p orbital along the axis of Vzz holds 1.33 electrons, and the two across it 1.31 each on average. These counts move charge from anions to cations, so they compare only between sites with like neighbours, and to about 0.03 electron. In our tests an imbalance of under 0.2 electron followed the gradient poorly.", "At La1, La2, Y and Zr, a coarser mesh of k-points may change the gradient by up to a quarter, or by 0.04 × 10²¹ V/m² where it is small.", "Where the asymmetry is near 1, Vzz's sign and axis say little."]}, "run_times": {"this_property": ["r²SCAN+rVV10 single point with electric field gradients, 2 runs (8 atoms): 22 s (972 k-points) and 35 s (1,920 k-points) on 16 vCPUs (AMD EPYC).", "r²SCAN+rVV10 single point (8 atoms, 420 k-points): 19 s on 16 vCPUs (AMD EPYC).", "Together these used 20 vCPU-minutes."]}}